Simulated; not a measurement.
{"formula": "ThNCl", "space_group": "P4/nmm", "property": "phonon spectrum", "method": {"name": "harmonic phonons by finite displacements in r²SCAN", "program": "The DFT code for the forces and phonopy 4.13 for the interpolation, with our own scripts for the force constants and sums", "known_error": "In our tests of r²SCAN on insulators without moments, the highest optical frequency at Γ, without any longitudinal shift, was typically 1.3% from the measured one (91 crystals) and the entropy at 298 K 1.2% (62), with nine in ten within about 6 and 4%, but one soft polar mode was 30% too low."}, "notes": ["The force constants are from frozen waves at 10 distinct wavevectors, on a superlattice that is at least 16 Å across.", "The LO–TO splitting is from Born charges and ε∞ found by perturbation theory with r²SCAN.", "The optical frequencies at Γ are without the shift of the longitudinal modes.", "The sums over the modes are given whether or not the crystal survives to each temperature, and leave out anharmonicity and thermal expansion.", "An instability between the calculated wavevectors could be missed, as could a weak one to a uniform strain.", "The Debye temperature is that of a Debye spectrum with the same mean frequency, and can lie far from the usual one, which rests on the sound waves.", "The dispersion's lines are in the reciprocal axes of the conventional cell, and run from Γ up to the wave that doubles the primitive cell. A point with * is interpolated, which is least sure for the lowest branches, and can make a real mode imaginary. At ζ = 0 the longitudinal modes have their shift for that direction.", "The vibrations are calculated without spin–orbit coupling, which can shift them with such heavy atoms.", "The remaining notes are on the crystal's structure and ground state.", "The gap in r²SCAN is typically 20 to 30% too narrow, by our tests."], "structure": {"origin_choice": 2, "cell": {"a": 4.089, "c": 7.01}, "sites": [["Th", "2c", 0.25, 0.25, 0.1646], ["N", "2a", 0.75, 0.25, 0], ["Cl", "2c", 0.25, 0.25, 0.6227]], "relaxed_in": "r²SCAN", "starting_structure": "a calculated one from the Materials Project"}, "values": {"has_imaginary_modes": false, "highest_frequency_cm-1": 674, "optical_frequencies_at_gamma_cm-1": [93, 93, 112, 112, 151, 174, 174, 175, 213, 369, 369, 387, 544, 544, 572], "highest_longitudinal_frequency_at_gamma_cm-1": 633, "frequencies_at_zone_boundary_cm-1": {"Z": [30, 30, 60, 94, 94, 113, 113, 154, 170, 170, 208, 227, 369, 369, 387, 544, 544, 633], "M": [82, 82, 109, 109, 125, 125, 183, 183, 184, 184, 197, 197, 360, 360, 366, 366, 674, 674], "R": [82, 82, 95, 95, 115, 115, 138, 138, 179, 179, 198, 198, 424, 424, 466, 466, 603, 603], "X": [93, 93, 94, 94, 125, 125, 139, 139, 171, 171, 194, 194, 421, 421, 466, 466, 608, 608], "A": [96, 96, 100, 100, 130, 130, 179, 179, 186, 186, 193, 193, 360, 360, 367, 367, 668, 668]}, "dispersion_cm-1": {"(ζ, 0, 0)": {"ζ = 0": [0, 0, 0, 93, 112, 112, 127, 151, 174, 174, 175, 213, 369, 387, 544, 544, 572, 595], "ζ = 1/8*": [22, 33, 47, 97, 111, 123, 125, 147, 172, 173, 177, 211, 377, 387, 523, 539, 586, 598], "ζ = 1/4*": [47, 61, 83, 107, 108, 123, 139, 145, 165, 170, 182, 206, 389, 400, 489, 523, 601, 604], "ζ = 3/8*": [73, 81, 99, 103, 122, 122, 133, 154, 162, 170, 188, 200, 399, 432, 453, 498, 607, 608], "ζ = 1/2": [93, 93, 94, 94, 125, 125, 139, 139, 171, 171, 194, 194, 421, 421, 466, 466, 608, 608]}, "(ζ, ζ, 0)": {"ζ = 0": [0, 0, 0, 93, 112, 112, 127, 151, 174, 174, 175, 213, 369, 387, 544, 544, 572, 595], "ζ = 1/8*": [31, 39, 68, 91, 118, 125, 133, 143, 172, 173, 176, 209, 367, 386, 512, 526, 597, 610], "ζ = 1/4": [66, 74, 89, 110, 122, 124, 145, 152, 173, 176, 183, 205, 351, 389, 456, 473, 631, 639], "ζ = 3/8*": [84, 88, 100, 103, 124, 124, 162, 176, 178, 188, 191, 200, 348, 381, 395, 401, 662, 664], "ζ = 1/2": [82, 82, 109, 109, 125, 125, 183, 183, 184, 184, 197, 197, 360, 360, 366, 366, 674, 674]}, "(0, 0, ζ)": {"ζ = 0": [0, 0, 0, 93, 93, 112, 112, 174, 174, 175, 213, 215, 369, 369, 387, 544, 544, 633], "ζ = 1/8*": [11, 11, 20, 93, 93, 113, 113, 172, 173, 173, 211, 218, 369, 369, 387, 544, 544, 633], "ζ = 1/4*": [20, 20, 39, 93, 93, 113, 113, 165, 172, 172, 210, 222, 369, 369, 387, 544, 544, 633], "ζ = 3/8*": [27, 27, 54, 94, 94, 113, 113, 157, 171, 171, 208, 226, 369, 369, 387, 544, 544, 633], "ζ = 1/2": [30, 30, 60, 94, 94, 113, 113, 154, 170, 170, 208, 227, 369, 369, 387, 544, 544, 633]}}, "density_of_states": {"bin_width_cm-1": 40, "percent_of_modes": [1, 6, 21, 14, 22, 3, 0, 0, 1, 9, 5, 3, 3, 2, 1, 6, 3]}, "mean_frequency_cm-1": 253, "mean_frequency_by_element_cm-1": {"Th": 124, "N": 480, "Cl": 153}, "debye_temperature_of_the_mean_frequency_K": 485, "widest_gap_cm-1": 118, "branch_groups": [{"branches": 12, "range_cm-1": [0, 227], "kinetic_energy_percent": {"Cl": 50, "Th": 49}}, {"branches": 6, "range_cm-1": [345, 674], "kinetic_energy_percent": {"N": 98}}], "zero_point_energy_meV_per_atom": 47.0, "vibrational_free_energy_meV_per_atom": {"50 K": 47, "100 K": 43, "200 K": 28, "298 K": 3, "600 K": -114, "1000 K": -325}, "vibrational_entropy_J_per_K_mol_atoms": {"50 K": 2.9, "100 K": 9.5, "200 K": 20.4, "298 K": 28.4, "600 K": 44.3, "1000 K": 56.7}, "isochoric_heat_capacity_J_per_K_mol_atoms": {"50 K": 6.1, "100 K": 12.7, "200 K": 18.7, "298 K": 21.3, "600 K": 23.9, "1000 K": 24.5}, "isochoric_specific_heat_at_298_K_J_per_g_K": 0.227, "mean_on_site_force_constant_N_per_m": {"Th": 268, "N": 202, "Cl": 54}, "rms_displacement_along_one_axis_at_298_K_Å": {"Th": 0.066, "N": 0.076, "Cl": 0.112}, "rms_displacement_along_one_axis_at_0_K_Å": {"Th": 0.027, "N": 0.053, "Cl": 0.059}, "rms_displacement_by_axis_at_298_K_Å": {"Th": {"c": 0.071, "perpendicular to c": 0.064}, "N": {"c": 0.088, "perpendicular to c": 0.069}, "Cl": {"c": 0.097, "perpendicular to c": 0.118}}}, "ground_state": {"method": "r²SCAN", "program": "dft", "energy_above_hull_meV_per_atom": 0, "magnetic_order": "none"}, "notes_on_the_results": {"notes": ["The zone's boundary is listed only where a wave doubles the cell. The softest mode there has 95% of its kinetic energy on Th, and moves the atoms mostly perpendicular to c. Th moves furthest."]}, "run_times": {"this_property": ["r²SCAN single point, 7 runs (6 atoms, 256 k-points): 7 to 23 s each on 4 vCPUs (AMD EPYC), summing to 2.1 min.", "r²SCAN single point, 30 runs: from 12 s (12 atoms, 128 k-points) to 31 s (24 atoms, 64 k-points) on 16 vCPUs (AMD EPYC), summing to 11 min.", "r²SCAN DFPT permittivity and Born charges with their ground state (6 atoms, 72 k-points, further k-points of its own for the field's response): 12 s on 4 vCPUs (Intel Xeon 6975P-C).", "phonopy, phonon spectrum and thermal properties from given force constants (6 atoms): 2 s on 4 vCPUs (Intel Xeon).", "phonopy, phonon density of states from given force constants (6 atoms): 2 s on 4 vCPUs (Intel Xeon).", "phonopy, phonon dispersion from given force constants (6 atoms): 1 s on 4 vCPUs (Intel Xeon).", "Together these used 3.1 vCPU-hours."]}}